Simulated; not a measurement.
{"formula": "BaSe", "space_group": "Pm-3m", "property": "refractive index and optical absorption", "method": {"name": "r²SCAN+rVV10 by independent particles, moved to HSE06's gap, without excitons, local fields, phonons or spin–orbit coupling", "program": "dft", "known_error": "In our tests on 54 crystals with direct gaps over 1.2 eV, it missed the refractive index measured below the gap by 3% on average, while Abbe numbers were about a quarter too high, and absorption near the edge was often only half the measured."}, "notes": ["The onsets share the error of HSE06's gap. In our tests on 150 semiconductors to which it gave 1 to 4 eV, HSE06 missed the measured gap by 0.3 eV on average, and was up to about 1 eV too narrow in ionic ones.", "The remaining notes are on the crystal's structure and ground state.", "A real form can lie above another if it is made at high pressure or temperature. DFT can also misrank two forms, as r²SCAN puts rutile above anatase, and hcp Co above bcc.", "The gap in r²SCAN+rVV10 is typically 20 to 30% too narrow, by our tests."], "caution": "Some of these results are doubtful; see the notes after them.", "values": {"refractive_index_at_long_wavelengths": 2.45, "electronic_permittivity": 6.01, "refractive_index_at_589_nm": 2.71, "abbe_number": null, "onset_of_direct_absorption_at_1_per_μm_eV": 2.25, "onset_above_band_gap_eV": 0.2, "onset_of_direct_absorption_at_10_per_μm_eV": 2.91, "direct_absorption_at_589_nm_per_μm": 0, "efficiency_of_an_ideal_solar_cell_0.5_μm_thick_by_direct_absorption_percent": 15.5}, "measured": ["Measured on BaSe (rock-salt, Fm-3m): electronic permittivity 4.9.", "Measured on BaSe (rock-salt, Fm-3m): electronic permittivity 4.97.", "Measured on BaSe (Fm-3m): refractive index 2.23 (at 675 nm).", "Measured on BaSe (B1, Fm-3m): refractive index 2.268 (at 589 nm)."], "structure": {"cell": {"a": 3.953}, "sites": [["Ba", "1a", 0, 0, 0], ["Se", "1b", 0.5, 0.5, 0.5]], "relaxed_in": "r²SCAN+rVV10", "starting_structure": "a calculated one from the Materials Project"}, "ground_state": {"method": "r²SCAN+rVV10", "program": "dft", "energy_above_hull_meV_per_atom": 154, "magnetic_order": "none"}, "notes_on_the_results": {"notes": ["Every transition is moved up by 0.49 eV, which makes the least direct gap 2.25 eV, as in HSE06. The band gap in HSE06 is 2.05 eV, and without phonons nothing is absorbed between the two.", "The transition across r²SCAN+rVV10's least direct gap, at Γ, is allowed: its Kane energy 2|p|²/m is 2.50 eV, as a mean over polarisations. Several states lie at each end, and the Kane energy is summed over those at one end.", "Up to 9 eV, the mean ε₂, smoothed, has peaks of 1.8 at 3.0 eV, 13 at 5.6 eV and 9.4 at 7.1 eV.", "The index rises by 0.1570 from 656 to 486 nm, for an Abbe number of 10.9, which doesn't count, since the crystal absorbs at or near those wavelengths.", "Sunlight (AM1.5G) offers 13.5 mA/cm² above the band gap of 2.05 eV, of which a film 500 nm thick on a mirror, with no reflection at its front, absorbs 9.7 by direct transitions. With only the radiative loss of a perfect absorber with that gap, a film's efficiency would be 15.5%.", "The remaining notes are on the crystal's structure and ground state.", "The crystal lies 154 meV per atom above another structure of this formula, a measured one (COD 9008601) in space group Fm-3m."]}, "run_times": {"this_property": ["HSE06 single point (2 atoms, 128 k-points): 6 s on 16 vCPUs (AMD EPYC).", "r²SCAN+rVV10 single point with independent-particle optics, 2 runs (2 atoms, 256 k-points): 3 s (1 k-point for the optics, 10 empty bands) and 9 s (17 empty bands) on 4 vCPUs (AMD EPYC).", "Together these used 2.4 vCPU-minutes."]}}